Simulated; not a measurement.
{"formula": "Ca2Ga2O2Se3", "space_group": "P-3m1", "property": "band gap under pressure", "method": {"name": "r²SCAN+rVV10, from cells of slightly less and more volume with the shape and atoms relaxed, at 0 K", "program": "dft", "known_error": "In our tests of r²SCAN on nine mostly stiff crystals without moments, the gap's dE/d ln V was on average 1.0 eV from the measured one and its dE/dP 7 meV per GPa, though a soft crystal's error per GPa can be many times that."}, "notes": ["Its molecules, chains or layers are only weakly bound to one another, so the modulus, and any slope per GPa, is rough."], "caution": "Some of these results are doubtful; see the notes after them.", "values": {"gap_slope_with_pressure_meV_per_GPa": 24.4, "gap_slope_with_log_volume_eV": -0.94, "least_direct_gap_slope_with_log_volume_eV": -0.94, "hydrostatic_bulk_modulus_GPa": 38.6}, "structure": {"cell": {"a": 3.812, "c": 14.807}, "sites": [["Ca", "2d", "1/3", "2/3", 0.1233], ["Ga", "2d", "1/3", "2/3", 0.6859], ["O", "2d", "1/3", "2/3", 0.8057], ["Se", "1a", 0, 0, 0], ["Se", "2d", "1/3", "2/3", 0.3881]], "relaxed_in": "r²SCAN+rVV10", "starting_structure": "a calculated one, made by putting other elements into a structure from the Materials Project or the Crystallography Open Database and relaxing it with the learned potential PET-OMat"}, "ground_state": {"method": "r²SCAN+rVV10", "program": "dft", "energy_above_hull_meV_per_atom": 70, "band_gap_eV": 0.25, "magnetic_order": "none"}, "notes_on_the_results": {"notes": ["With 1% less and more volume (steps of 0.01 in ln V), and the shape and atoms relaxed, the pressure changes by +0.42 and −0.35 GPa, which is a bulk modulus of 38.6 GPa. Each 1% of volume changes a by 0.20% and c by 0.60%.", "The r²SCAN+rVV10 gap changes by +10 meV when squeezed and by −8 meV when stretched, so dE/d ln V is −0.94 eV and dE/dP is 24.4 meV per GPa.", "The gap stays direct, so the least direct gap has nearly the same slope.", "A slope of under 1 eV in the volume is within the method's error, so even its sign is unsure.", "The remaining notes are on the crystal's structure and ground state.", "In r²SCAN+rVV10, a gap as narrow as this crystal's is often half the real one, or less."]}, "run_times": {"this_property": ["r²SCAN+rVV10 relaxation in a fixed cell, 7 runs (9 atoms, 225 k-points): from 5 s (1 step) to 12 s (4 steps) on 16 vCPUs, summing to 57 s.", "r²SCAN+rVV10 single point with band energies, 2 runs (9 atoms, 144 k-points, bands at 95 k-points): 9 to 10 s each on 16 vCPUs (AMD EPYC).", "Together these used 20 vCPU-minutes."]}}